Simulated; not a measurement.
{"material": "W₂B on 6H-SiC(000-1)", "family": "contacts to silicon carbide", "design": {"semiconductor": "6H-SiC", "face": "(000-1)", "contact": "W2B"}, "name": "W₂B on 6H-SiC(000-1)", "semiconductor": "6H-SiC", "semiconductor_face": "(000-1)", "contact": "W2B", "contact_structure": "relaxed from COD 1511333", "contact_space_group": "I4/mcm", "spin": "none, so any magnetic order is left out", "terminating_element": null, "segregated_element": null, "method": "Periodic cells of alternating semiconductor and contact, each with two interfaces and its own orientation of the contact, which takes the strain. The learned potential PET-MAD chose each cell's endings and arrangement. Our DFT code then relaxed all but the semiconductor's middle in r²SCAN (PAW, 480 eV). A barrier joins r²SCAN's Fermi level to the bulk's HSE06 band edges through the electrostatic potential in that middle, with spin–orbit coupling in the valence edge. It is the named face's, and the interface energy is the mean of that face's and the opposite one's. The interface energy is against the bulk semiconductor and the strained contact, whose strain energy is the learned potential's, at the chemical potentials given, which are in the middle of any range that is left free, and against the pure element for any added atoms. That with no reservoir has each cell at the potentials that favour it least, of those that the two crystals allow. A relaxation has settled once its forces are under 0.12 eV/Å and the next step promises under 0.03 eV, or once they are under 0.35 eV/Å and two steps have gained under 0.03 eV.", "check_against_measurements": {"summary": "This method failed its comparison with measurements on such contacts. Against 8 published barriers of cleanly laid or reacted contacts on bare 6H-SiC, it was 0.39 eV off (root mean square), and 0.18 eV too high on average. Seven more, on oxygen-covered 3C-SiC, were 0.71 eV too low. Over all 15, the difference between two contacts was 0.51 eV off, which is worse than the 0.41 eV of predicting none, and had the right sign in only 12 of 23 pairs that differ by 0.2 eV or more. Most compounds, and interface energies, are unchecked. The calculated gaps are 0.11 to 0.14 eV under the measured ones in Hara's thesis (Kyoto University). So these values are this method's, and aren't known to be a real contact's.", "properties": {}}, "notes": ["on this polar face the barrier is rough, as the potential's slope in the semiconductor's middle is followed in a straight line to the face", "every interface is clean and at 0 K; the search lets the outer 3 to 4 Å of each crystal mix, which for a reactive metal can take up most or all of the contact, as that may be only 11 Å thick", "the search is short and can miss the lowest arrangement, and the barriers have no image lowering or band bending", "the k-mesh is shifted to leave out the zone's centre, so states at a band's very edge aren't sampled; a negative barrier means that the Fermi level lies in the band, and its size is rough", "VASP supplied the band edges' small steps from the k-mesh to the true extrema, and the spin–orbit shift", "the search could add or remove outer atoms, so the element that meets the contact needn't be the one that usually ends this face"], "electron_barrier_eV": 1.11, "hole_barrier_eV": 1.8, "hse06_band_gap_eV": 2.91, "interface_energy_J_per_m2": 2.85, "interface_energy_with_no_reservoir_J_per_m2": 3.28, "values_are": "means over the cells", "cells_without_a_result": 0, "barrier_standard_error_eV": 0.16, "barrier_standard_error_is": "from the 0.27 eV by which such a contact's cells usually scatter", "chemical_potentials_against_the_elements_eV": {"Si": -0.36, "C": -0.36, "W": -0.2, "B": -0.4}, "cells": [{"contact_face": "(112)", "contact_strains_percent": [1.7, 0.4], "area_angstrom2": 73.8, "formula": "C72B28Si81W55", "electron_barrier_eV": 0.98, "hole_barrier_eV": 1.93, "interface_energy_J_per_m2": 2.9, "rough_electron_barrier_at_the_opposite_face_eV": 0.69, "k_mesh": [4, 4, 1], "largest_force_eV_per_angstrom": 0.1, "relaxation_settled": true, "thickest_mixed_layer_angstrom": 0.0, "contact_atoms": 83, "contact_atoms_over_3.6_angstrom_from_the_semiconductors": 56, "structure_from_the_learned_potential": {"lattice_angstrom": [[9.23, 0.0, 0.0], [4.615, 7.993, 0.0], [2.54, -0.365, 36.162]], "species": ["W", "W", "W", "W", "W", "W", "B", "B", "B", "B", "W", "W", "W", "W", "B", "B", "B", "B", "W", "W", "W", "W", "W", "Si", "Si", "Si", "Si", "Si", "Si", "Si", "Si", "Si", "C", "C", "C", "C", "C", "C", "C", "C", "C", "Si", "Si", "Si", "Si", "Si", "Si", "Si", "Si", "Si", "C", "C", "C", "C", "C", "C", "C", "C", "C", "Si", "Si", "Si", "Si", "Si", "Si", "Si", "Si", "Si", "C", "C", "C", "C", "C", "C", "C", "C", "C", "Si", "Si", "Si", "Si", "Si", "Si", "Si", "Si", "Si", "C", "C", "C", "C", "C", "C", "C", "C", "C", "Si", "Si", "Si", "Si", "Si", "Si", "Si", "Si", "Si", "C", "C", "C", "C", "C", "C", "C", "C", "C", "Si", "Si", "Si", "Si", "Si", "Si", "Si", "Si", "Si", "C", "C", "C", "C", "C", "C", "C", "C", "C", "Si", "Si", "Si", "Si", "Si", "Si", "Si", "Si", "Si", "C", "C", "C", "C", "C", "C", "C", "C", "C", "Si", "Si", "Si", "Si", "Si", "Si", "Si", "Si", "Si", "C", "C", "C", "C", "C", "C", "C", "C", "C", "Si", "Si", "Si", "Si", "Si", "Si", "Si", "Si", "Si", "W", "W", "W", "W", "W", "W", "B", "B", "B", "B", "W", "W", "W", "W", "B", "B", "B", "B", "W", "W", "W", "W", "W", "W", "W", "W", "B", "B", "W", "W", "W", "W", "B", "B", "W", "W", "W", "W", "B", "B", "W", "W", "W", "W", "B", "B", "W", "W", "W", "W", "B", "B", "W", "W", "W", "W", "B", "B", "W", "W"], "cartesian_positions_angstrom": [[2.46, 2.223, -15.012], [9.4, 6.191, -15.006], [12.25, 6.545, -14.435], [5.33, 2.539, -14.404], [7.685, 3.911, -14.397], [5.358, 7.906, -14.399], [3.554, 4.235, -14.366], [7.094, 6.246, -14.376], [5.908, 0.222, -14.318], [9.382, 2.255, -14.262], [3.652, 0.223, -13.607], [10.495, 4.2, -13.377], [5.289, 5.313, -13.13], [7.683, 1.123, -13.011], [3.125, 5.188, -12.697], [6.455, 7.2, -12.562], [8.782, 3.058, -12.56], [5.41, 1.194, -12.509], [3.6, 2.972, -12.405], [8.096, 5.648, -12.37], [10.625, 6.869, -12.336], [1.278, 1.449, -12.323], [6.46, 3.258, -11.997], [10.71, 4.407, -10.588], [6.138, 7.117, -10.522], [12.31, 7.187, -10.452], [4.654, 4.473, -10.46], [9.106, 1.83, -10.336], [9.194, 7.131, -10.33], [3.089, 1.74, -10.314], [6.098, 1.649, -10.244], [7.753, 4.387, -10.201], [3.083, 3.582, -9.883], [10.772, 6.202, -9.866], [4.612, 6.257, -9.868], [1.5, 0.889, -9.828], [7.654, 6.223, -9.807], [6.138, 3.534, -9.704], [9.286, 3.555, -9.664], [7.669, 0.873, -9.648], [4.558, 0.849, -9.633], [4.619, 6.232, -7.925], [10.773, 6.224, -7.927], [3.089, 3.562, -7.926], [1.522, 0.895, -7.894], [7.678, 6.22, -7.874], [6.156, 3.538, -7.84], [9.261, 3.558, -7.818], [7.691, 0.886, -7.799], [4.598, 0.877, -7.787], [3.081, 5.336, -7.308], [6.144, 5.331, -7.272], [9.235, 5.35, -7.266], [1.57, 2.664, -7.258], [4.625, 7.99, -7.252], [7.662, 7.986, -7.248], [4.606, 2.672, -7.243], [10.765, 7.979, -7.23], [7.704, 2.672, -7.219], [0.006, -0.003, -5.347], [1.553, 2.664, -5.351], [3.078, 5.331, -5.374], [3.063, -0.004, -5.342], [4.611, 2.672, -5.343], [6.15, 5.332, -5.357], [6.154, -0.009, -5.337], [7.696, 2.669, -5.331], [9.235, 5.339, -5.354], [7.694, 0.886, -4.722], [9.239, 3.558, -4.729], [10.774, 6.212, -4.724], [1.537, 0.891, -4.719], [3.079, 3.561, -4.726], [4.613, 6.215, -4.732], [4.61, 0.887, -4.727], [6.152, 3.556, -4.723], [7.689, 6.214, -4.727], [7.692, 0.888, -2.831], [9.23, 3.553, -2.831], [10.768, 6.217, -2.831], [1.538, 0.888, -2.831], [3.077, 3.553, -2.831], [4.615, 6.217, -2.831], [4.615, 0.888, -2.831], [6.153, 3.553, -2.831], [7.692, 6.217, -2.831], [6.153, 1.776, -2.204], [7.692, 4.441, -2.204], [9.23, 7.105, -2.204], [9.23, 1.776, -2.204], [10.768, 4.441, -2.204], [12.307, 7.105, -2.204], [3.077, 1.776, -2.204], [4.615, 4.441, -2.204], [6.153, 7.105, -2.204], [6.153, 1.776, -0.317], [7.692, 4.441, -0.317], [9.23, 7.105, -0.317], [9.23, 1.776, -0.317], [10.768, 4.441, -0.317], [12.307, 7.105, -0.317], [3.077, 1.776, -0.317], [4.615, 4.441, -0.317], [6.153, 7.105, -0.317], [0.0, 0.0, 0.307], [1.538, 2.664, 0.307], [3.077, 5.329, 0.307], [3.077, 0.0, 0.307], [4.615, 2.664, 0.307], [6.153, 5.329, 0.307], [6.153, 0.0, 0.307], [7.692, 2.664, 0.307], [9.23, 5.329, 0.307], [0.0, 0.0, 2.2], [1.538, 2.664, 2.2], [3.077, 5.329, 2.2], [3.077, 0.0, 2.2], [4.615, 2.664, 2.2], [6.153, 5.329, 2.2], [6.153, 0.0, 2.2], [7.692, 2.664, 2.2], [9.23, 5.329, 2.2], [6.153, 1.776, 2.831], [7.692, 4.441, 2.831], [9.23, 7.105, 2.831], [9.23, 1.776, 2.831], [10.768, 4.441, 2.831], [12.307, 7.105, 2.831], [3.077, 1.776, 2.831], [4.615, 4.441, 2.831], [6.153, 7.105, 2.831], [6.166, 1.766, 4.693], [7.693, 4.453, 4.702], [9.24, 7.096, 4.73], [9.23, 1.77, 4.715], [10.761, 4.446, 4.725], [12.298, 7.088, 4.738], [3.078, 1.78, 4.71], [4.608, 4.454, 4.705], [6.149, 7.095, 4.731], [7.702, 0.868, 5.347], [9.216, 3.557, 5.337], [10.768, 6.197, 5.433], [1.541, 0.876, 5.343], [3.077, 3.572, 5.341], [4.596, 6.217, 5.402], [4.625, 0.891, 5.309], [6.15, 3.55, 5.267], [7.703, 6.226, 5.371], [6.143, 3.546, 7.104], [4.638, 0.908, 7.166], [1.558, 0.868, 7.222], [9.189, 3.553, 7.216], [3.085, 3.578, 7.22], [7.708, 0.851, 7.237], [7.707, 6.242, 7.276], [4.602, 6.222, 7.329], [10.751, 6.189, 7.387], [1.54, 2.673, 7.719], [6.15, 5.3, 7.747], [7.646, 2.628, 7.75], [4.616, 2.697, 7.783], [6.15, 0.005, 7.856], [3.131, 0.063, 7.865], [9.19, 5.286, 7.973], [0.034, 0.01, 7.967], [3.081, 5.307, 8.074], [1.515, 2.579, 9.511], [6.376, 4.99, 9.533], [7.302, 2.684, 9.584], [4.807, 2.563, 9.655], [5.956, 0.368, 9.686], [3.389, 0.415, 9.782], [8.84, 5.091, 9.928], [0.21, 0.225, 9.948], [3.232, 4.947, 10.042], [6.884, 6.685, 11.185], [9.095, 2.647, 11.192], [2.894, 2.818, 11.477], [5.164, 4.314, 11.6], [9.641, 6.95, 11.608], [7.499, 0.352, 11.669], [4.587, 6.728, 11.784], [10.202, 4.692, 11.857], [6.875, 2.732, 12.013], [3.319, 0.642, 12.012], [1.094, 0.653, 12.52], [7.986, 4.654, 12.535], [12.047, 5.65, 12.738], [5.145, 1.638, 12.99], [2.867, 1.624, 13.652], [9.798, 5.616, 13.624], [6.266, 3.611, 13.683], [13.191, 7.598, 13.671], [10.396, 3.322, 13.708], [5.671, 5.956, 13.744], [8.053, 7.291, 13.807], [8.011, 1.957, 13.813], [3.952, 3.665, 14.311], [10.898, 7.618, 14.359], [7.99, 4.683, 15.097], [1.071, 0.69, 15.091], [5.655, 4.699, 15.758], [7.963, 0.698, 15.791], [10.849, 5.032, 15.705], [3.926, 1.044, 15.742], [6.251, 2.375, 15.744], [3.944, 6.366, 15.715], [9.131, 6.726, 15.822], [2.208, 2.723, 15.772], [9.138, 2.696, 16.438], [6.822, 6.691, 16.439], [3.909, 3.753, 17.048], [10.837, 7.75, 17.075], [10.852, 3.743, 17.75], [8.535, 7.737, 17.75], [6.772, 4.073, 17.766], [9.085, 0.07, 17.764], [2.199, 1.43, 17.77], [9.136, 5.415, 17.769], [5.055, 5.741, 17.755], [7.374, 1.748, 17.769], [5.07, 1.746, 18.448], [11.991, 5.735, 18.448], [9.086, 2.788, 19.096], [6.765, 6.796, 19.082], [6.77, 2.776, 19.742], [4.46, 6.776, 19.734], [2.734, 3.11, 19.806], [9.65, 7.126, 19.784], [7.36, 0.453, 19.787], [5.038, 4.458, 19.78], [10.247, 4.796, 19.762], [3.319, 0.78, 19.735], [0.996, 0.806, 20.51], [7.924, 4.805, 20.448]]}, "structure_relaxed_in_r2scan": {"lattice_angstrom": [[9.23, 0.0, 0.0], [4.615, 7.993, 0.0], [2.519, -0.265, 36.209]], "species": ["W", "W", "W", "W", "W", "W", "B", "B", "B", "B", "W", "W", "W", "W", "B", "B", "B", "B", "W", "W", "W", "W", "W", "Si", "Si", "Si", "Si", "Si", "Si", "Si", "Si", "Si", "C", "C", "C", "C", "C", "C", "C", "C", "C", "Si", "Si", "Si", "Si", "Si", "Si", "Si", "Si", "Si", "C", "C", "C", "C", "C", "C", "C", "C", "C", "Si", "Si", "Si", "Si", "Si", "Si", "Si", "Si", "Si", "C", "C", "C", "C", "C", "C", "C", "C", "C", "Si", "Si", "Si", "Si", "Si", "Si", "Si", "Si", "Si", "C", "C", "C", "C", "C", "C", "C", "C", "C", "Si", "Si", "Si", "Si", "Si", "Si", "Si", "Si", "Si", "C", "C", "C", "C", "C", "C", "C", "C", "C", "Si", "Si", "Si", "Si", "Si", "Si", "Si", "Si", "Si", "C", "C", "C", "C", "C", "C", "C", "C", "C", "Si", "Si", "Si", "Si", "Si", "Si", "Si", "Si", "Si", "C", "C", "C", "C", "C", "C", "C", "C", "C", "Si", "Si", "Si", "Si", "Si", "Si", "Si", "Si", "Si", "C", "C", "C", "C", "C", "C", "C", "C", "C", "Si", "Si", "Si", "Si", "Si", "Si", "Si", "Si", "Si", "W", "W", "W", "W", "W", "W", "B", "B", "B", "B", "W", "W", "W", "W", "B", "B", "B", "B", "W", "W", "W", "W", "W", "W", "W", "W", "B", "B", "W", "W", "W", "W", "B", "B", "W", "W", "W", "W", "B", "B", "W", "W", "W", "W", "B", "B", "W", "W", "W", "W", "B", "B", "W", "W", "W", "W", "B", "B", "W", "W"], "cartesian_positions_angstrom": [[2.456, 2.195, -15.061], [9.413, 6.195, -15.091], [12.246, 6.516, -14.458], [5.321, 2.498, -14.442], [7.667, 3.861, -14.454], [5.368, 7.861, -14.425], [3.541, 4.216, -14.385], [7.098, 6.198, -14.428], [5.904, 0.22, -14.322], [9.369, 2.234, -14.32], [3.669, 0.163, -13.622], [10.464, 4.162, -13.476], [5.269, 5.295, -13.158], [7.703, 1.092, -13.077], [3.1, 5.12, -12.73], [6.453, 7.189, -12.544], [8.746, 3.036, -12.619], [5.448, 1.164, -12.54], [3.603, 2.907, -12.473], [8.126, 5.55, -12.502], [10.648, 6.867, -12.386], [1.244, 1.457, -12.395], [6.418, 3.298, -11.997], [10.71, 4.425, -10.575], [6.134, 7.136, -10.512], [12.307, 7.181, -10.467], [4.642, 4.466, -10.475], [9.126, 1.816, -10.353], [9.183, 7.119, -10.365], [3.084, 1.761, -10.33], [6.092, 1.625, -10.306], [7.746, 4.42, -10.216], [3.069, 3.598, -9.838], [10.758, 6.211, -9.839], [4.61, 6.248, -9.858], [1.507, 0.897, -9.782], [7.65, 6.244, -9.764], [6.15, 3.515, -9.73], [9.267, 3.556, -9.676], [7.665, 0.879, -9.666], [4.556, 0.844, -9.652], [4.616, 6.231, -7.928], [10.768, 6.23, -7.915], [3.084, 3.573, -7.911], [1.527, 0.9, -7.877], [7.679, 6.229, -7.858], [6.157, 3.533, -7.859], [9.254, 3.559, -7.828], [7.689, 0.891, -7.817], [4.597, 0.877, -7.806], [3.077, 5.345, -7.287], [6.142, 5.325, -7.269], [9.233, 5.348, -7.254], [1.563, 2.671, -7.244], [4.62, 7.992, -7.246], [7.666, 7.994, -7.225], [4.606, 2.672, -7.246], [10.764, 7.987, -7.227], [7.701, 2.672, -7.218], [0.004, -0.002, -5.35], [1.55, 2.668, -5.35], [3.076, 5.335, -5.369], [3.065, 0.0, -5.338], [4.61, 2.673, -5.349], [6.149, 5.33, -5.36], [6.153, -0.005, -5.34], [7.694, 2.669, -5.337], [9.233, 5.339, -5.353], [7.694, 0.888, -4.718], [9.237, 3.558, -4.722], [10.771, 6.216, -4.719], [1.535, 0.893, -4.714], [3.078, 3.562, -4.722], [4.614, 6.217, -4.727], [4.612, 0.891, -4.721], [6.152, 3.556, -4.72], [7.689, 6.216, -4.722], [7.692, 0.888, -2.831], [9.23, 3.553, -2.831], [10.768, 6.217, -2.831], [1.538, 0.888, -2.831], [3.077, 3.553, -2.831], [4.615, 6.217, -2.831], [4.615, 0.888, -2.831], [6.153, 3.553, -2.831], [7.692, 6.217, -2.831], [6.153, 1.776, -2.204], [7.692, 4.441, -2.204], [9.23, 7.105, -2.204], [9.23, 1.776, -2.204], [10.768, 4.441, -2.204], [12.307, 7.105, -2.204], [3.077, 1.776, -2.204], [4.615, 4.441, -2.204], [6.153, 7.105, -2.204], [6.153, 1.776, -0.317], [7.692, 4.441, -0.317], [9.23, 7.105, -0.317], [9.23, 1.776, -0.317], [10.768, 4.441, -0.317], [12.307, 7.105, -0.317], [3.077, 1.776, -0.317], [4.615, 4.441, -0.317], [6.153, 7.105, -0.317], [0.0, 0.0, 0.307], [1.538, 2.664, 0.307], [3.077, 5.329, 0.307], [3.077, 0.0, 0.307], [4.615, 2.664, 0.307], [6.153, 5.329, 0.307], [6.153, 0.0, 0.307], [7.692, 2.664, 0.307], [9.23, 5.329, 0.307], [0.0, 0.0, 2.2], [1.538, 2.664, 2.2], [3.077, 5.329, 2.2], [3.077, 0.0, 2.2], [4.615, 2.664, 2.2], [6.153, 5.329, 2.2], [6.153, 0.0, 2.2], [7.692, 2.664, 2.2], [9.23, 5.329, 2.2], [6.153, 1.776, 2.831], [7.692, 4.441, 2.831], [9.23, 7.105, 2.831], [9.23, 1.776, 2.831], [10.768, 4.441, 2.831], [12.307, 7.105, 2.831], [3.077, 1.776, 2.831], [4.615, 4.441, 2.831], [6.153, 7.105, 2.831], [6.168, 1.764, 4.697], [7.692, 4.446, 4.708], [9.241, 7.096, 4.732], [9.229, 1.767, 4.719], [10.76, 4.444, 4.73], [12.3, 7.087, 4.738], [3.078, 1.779, 4.714], [4.609, 4.452, 4.709], [6.148, 7.096, 4.732], [7.701, 0.864, 5.344], [9.216, 3.551, 5.34], [10.768, 6.197, 5.422], [1.542, 0.876, 5.339], [3.079, 3.57, 5.336], [4.599, 6.215, 5.392], [4.626, 0.893, 5.306], [6.147, 3.544, 5.274], [7.7, 6.221, 5.36], [6.138, 3.53, 7.118], [4.633, 0.9, 7.165], [1.554, 0.862, 7.222], [9.184, 3.541, 7.226], [3.087, 3.572, 7.218], [7.708, 0.841, 7.239], [7.706, 6.225, 7.263], [4.604, 6.218, 7.324], [10.748, 6.182, 7.382], [1.543, 2.666, 7.724], [6.151, 5.284, 7.749], [7.636, 2.614, 7.765], [4.611, 2.684, 7.801], [6.14, 0.002, 7.851], [3.131, 0.044, 7.85], [9.186, 5.28, 7.96], [0.034, 0.005, 7.953], [3.083, 5.298, 8.054], [1.519, 2.636, 9.521], [6.362, 5.012, 9.544], [7.311, 2.626, 9.615], [4.762, 2.547, 9.693], [5.942, 0.341, 9.69], [3.375, 0.336, 9.754], [8.862, 5.118, 9.916], [0.216, 0.161, 9.944], [3.281, 4.879, 10.005], [6.87, 6.684, 11.196], [9.119, 2.639, 11.199], [2.873, 2.818, 11.505], [5.188, 4.346, 11.62], [9.66, 6.914, 11.605], [7.529, 0.339, 11.645], [4.612, 6.761, 11.837], [10.196, 4.684, 11.928], [6.874, 2.736, 12.028], [3.353, 0.656, 12.028], [1.115, 0.655, 12.53], [8.001, 4.638, 12.537], [12.049, 5.667, 12.745], [5.145, 1.658, 12.978], [2.886, 1.612, 13.668], [9.821, 5.607, 13.624], [6.285, 3.6, 13.694], [13.207, 7.576, 13.639], [10.41, 3.312, 13.736], [5.682, 5.941, 13.769], [8.075, 7.29, 13.806], [8.014, 1.942, 13.816], [3.957, 3.667, 14.34], [10.922, 7.621, 14.381], [7.984, 4.698, 15.096], [1.076, 0.707, 15.097], [5.65, 4.73, 15.78], [7.951, 0.739, 15.827], [10.848, 5.06, 15.703], [3.916, 1.075, 15.745], [6.242, 2.404, 15.754], [3.944, 6.398, 15.718], [9.119, 6.768, 15.85], [2.19, 2.763, 15.823], [9.132, 2.717, 16.442], [6.825, 6.712, 16.449], [3.919, 3.781, 17.062], [10.829, 7.778, 17.085], [10.853, 3.759, 17.719], [8.532, 7.755, 17.722], [6.77, 4.11, 17.772], [9.085, 0.108, 17.771], [2.199, 1.46, 17.791], [9.134, 5.44, 17.776], [5.054, 5.782, 17.759], [7.37, 1.782, 17.773], [5.063, 1.774, 18.459], [11.976, 5.762, 18.435], [9.079, 2.844, 19.088], [6.769, 6.846, 19.099], [6.771, 2.8, 19.724], [4.461, 6.807, 19.721], [2.718, 3.165, 19.803], [9.636, 7.176, 19.78], [7.356, 0.501, 19.799], [5.035, 4.49, 19.792], [10.231, 4.853, 19.773], [3.315, 0.831, 19.762], [0.98, 0.854, 20.51], [7.901, 4.849, 20.464]]}}, {"contact_face": "(110)", "contact_strains_percent": [3.5, -1.3], "area_angstrom2": 57.4, "formula": "C56B25Si63W47", "electron_barrier_eV": 1.01, "hole_barrier_eV": 1.9, "interface_energy_J_per_m2": 2.83, "rough_electron_barrier_at_the_opposite_face_eV": 0.85, "k_mesh": [4, 4, 1], "largest_force_eV_per_angstrom": 0.119, "relaxation_settled": true, "thickest_mixed_layer_angstrom": 0.0, "contact_atoms": 72, "contact_atoms_over_3.6_angstrom_from_the_semiconductors": 51, "structure_from_the_learned_potential": {"lattice_angstrom": [[6.153, 5.329, 0.0], [-7.692, 2.664, 0.0], [3.937, -0.884, 37.846]], "species": ["W", "W", "W", "W", "W", "W", "W", "W", "W", "B", "B", "B", "B", "B", "B", "B", "W", "W", "Si", "Si", "Si", "Si", "Si", "Si", "Si", "C", "C", "C", "C", "C", "C", "C", "Si", "Si", "Si", "Si", "Si", "Si", "Si", "C", "C", "C", "C", "C", "C", "C", "Si", "Si", "Si", "Si", "Si", "Si", "Si", "C", "C", "C", "C", "C", "C", "C", "Si", "Si", "Si", "Si", "Si", "Si", "Si", "C", "C", "C", "C", "C", "C", "C", "Si", "Si", "Si", "Si", "Si", "Si", "Si", "C", "C", "C", "C", "C", "C", "C", "Si", "Si", "Si", "Si", "Si", "Si", "Si", "C", "C", "C", "C", "C", "C", "C", "Si", "Si", "Si", "Si", "Si", "Si", "Si", "C", "C", "C", "C", "C", "C", "C", "Si", "Si", "Si", "Si", "Si", "Si", "Si", "C", "C", "C", "C", "C", "C", "C", "Si", "Si", "Si", "Si", "Si", "Si", "Si", "W", "W", "W", "W", "W", "W", "W", "W", "W", "B", "B", "B", "B", "B", "B", "W", "W", "W", "W", "W", "W", "W", "W", "W", "W", "W", "W", "B", "B", "B", "B", "B", "B", "W", "W", "W", "W", "W", "W", "W", "W", "W", "W", "W", "W", "B", "B", "B", "B", "B", "B", "W", "W", "W"], "cartesian_positions_angstrom": [[-5.688, 2.212, -14.758], [-1.091, 3.052, -14.743], [0.968, 4.871, -14.59], [-3.667, 3.943, -14.593], [3.608, 3.956, -14.637], [-0.598, 0.464, -14.509], [1.62, 2.398, -13.293], [-1.458, 5.716, -13.308], [2.995, 6.425, -13.2], [-0.226, 3.779, -12.82], [-4.731, 2.792, -12.78], [-3.728, 5.434, -12.732], [0.726, 6.46, -12.742], [4.592, 4.576, -12.587], [-0.664, 2.072, -12.601], [1.203, 4.754, -12.364], [-6.936, 2.826, -12.235], [-2.554, 3.473, -12.177], [-4.594, 4.521, -10.586], [4.645, 4.514, -10.465], [1.539, 4.46, -10.399], [-0.124, 1.823, -10.399], [-3.07, 1.704, -10.392], [-1.466, 4.5, -10.263], [0.032, 7.031, -10.243], [-6.162, 3.584, -9.91], [-3.096, 3.564, -9.837], [3.101, 3.584, -9.833], [0.038, 3.563, -9.716], [1.562, 6.196, -9.699], [-1.553, 6.244, -9.681], [-1.56, 0.893, -9.682], [3.085, 3.554, -7.912], [-6.162, 3.559, -7.929], [-3.081, 3.559, -7.915], [0.01, 3.55, -7.843], [-1.545, 0.887, -7.832], [1.55, 6.21, -7.829], [-1.548, 6.226, -7.818], [-4.619, 2.678, -7.282], [1.553, 2.657, -7.272], [-3.089, 5.324, -7.258], [-1.549, 2.674, -7.251], [0.01, 0.015, -7.241], [0.001, 5.329, -7.23], [3.078, 5.313, -7.229], [-4.615, 2.671, -5.362], [-3.082, 5.325, -5.353], [-1.545, 2.67, -5.349], [0.001, 5.329, -5.338], [0.009, 0.009, -5.344], [1.545, 2.66, -5.36], [3.079, 5.321, -5.341], [-6.147, 3.555, -4.721], [3.076, 3.547, -4.719], [-3.081, 3.553, -4.722], [-1.542, 6.219, -4.724], [-1.537, 0.89, -4.722], [0.003, 3.548, -4.725], [1.541, 6.222, -4.724], [-6.153, 3.553, -2.831], [3.077, 3.553, -2.831], [-3.077, 3.553, -2.831], [-1.538, 6.217, -2.831], [-1.538, 0.888, -2.831], [0.0, 3.553, -2.831], [1.538, 6.217, -2.831], [0.0, 1.776, -2.204], [1.538, 4.441, -2.204], [-4.615, 4.441, -2.204], [4.615, 4.441, -2.204], [-3.077, 1.776, -2.204], [-1.538, 4.441, -2.204], [0.0, 7.105, -2.204], [0.0, 1.776, -0.317], [1.538, 4.441, -0.317], [-4.615, 4.441, -0.317], [4.615, 4.441, -0.317], [-3.077, 1.776, -0.317], [-1.538, 4.441, -0.317], [0.0, 7.105, -0.317], [-4.615, 2.664, 0.307], [-3.077, 5.329, 0.307], [-1.538, 2.664, 0.307], [0.0, 5.329, 0.307], [0.0, 0.0, 0.307], [1.538, 2.664, 0.307], [3.077, 5.329, 0.307], [-4.615, 2.664, 2.2], [-3.077, 5.329, 2.2], [-1.538, 2.664, 2.2], [0.0, 5.329, 2.2], [0.0, 0.0, 2.2], [1.538, 2.664, 2.2], [3.077, 5.329, 2.2], [0.0, 1.776, 2.831], [1.538, 4.441, 2.831], [-4.615, 4.441, 2.831], [4.615, 4.441, 2.831], [-3.077, 1.776, 2.831], [-1.538, 4.441, 2.831], [0.0, 7.105, 2.831], [0.006, 1.777, 4.728], [1.538, 4.432, 4.728], [-4.623, 4.443, 4.728], [4.599, 4.431, 4.713], [-3.077, 1.774, 4.697], [-1.528, 4.428, 4.71], [0.0, 7.12, 4.713], [-6.156, 3.566, 5.405], [3.063, 3.54, 5.406], [-3.077, 3.55, 5.318], [-1.539, 6.213, 5.292], [-1.54, 0.883, 5.318], [0.013, 3.545, 5.397], [1.536, 6.218, 5.319], [-1.539, 6.213, 7.135], [-3.078, 3.548, 7.181], [1.538, 6.218, 7.183], [-1.539, 0.883, 7.183], [0.006, 3.556, 7.318], [-6.165, 3.558, 7.332], [3.073, 3.539, 7.335], [-1.554, 2.655, 7.813], [-4.604, 2.654, 7.823], [6.121, 5.297, 7.824], [-3.038, 5.306, 7.823], [3.078, 5.344, 7.821], [-0.003, 5.367, 7.82], [1.526, 2.667, 8.105], [-1.878, 2.487, 9.648], [-4.276, 2.458, 9.661], [3.101, 5.712, 9.658], [-2.671, 5.415, 9.672], [-1.626, 7.595, 9.674], [-0.27, 5.61, 9.67], [1.417, 2.735, 10.155], [3.803, 4.246, 11.444], [-0.904, 3.762, 11.449], [-0.662, 1.047, 11.513], [-5.854, 2.588, 11.483], [-3.653, 4.218, 11.533], [1.281, 5.351, 11.521], [-3.048, 1.77, 12.711], [-1.447, 6.174, 12.732], [1.627, 2.619, 12.752], [4.623, 5.175, 13.404], [-0.663, 2.422, 13.41], [-3.762, 5.783, 13.431], [0.841, 6.754, 13.423], [-4.689, 3.36, 13.429], [0.062, 4.334, 13.434], [-2.297, 3.983, 14.041], [2.365, 4.864, 14.044], [-6.977, 3.117, 14.055], [-1.75, 1.317, 15.311], [-4.832, 4.848, 15.328], [-0.208, 5.755, 15.311], [0.282, 3.106, 15.418], [-2.798, 6.636, 15.411], [-4.345, 2.2, 15.404], [-2.236, 3.96, 16.7], [2.386, 4.852, 16.696], [-6.856, 3.076, 16.703], [4.699, 5.457, 17.324], [-4.533, 3.665, 17.335], [0.086, 4.572, 17.33], [-3.862, 5.603, 17.332], [0.754, 6.499, 17.331], [-0.788, 2.053, 17.329], [-1.546, 6.211, 17.961], [-3.083, 1.768, 17.964], [1.532, 2.658, 17.963], [3.642, 4.412, 19.242], [-5.594, 2.636, 19.256], [-0.975, 3.53, 19.245], [-0.493, 0.873, 19.339], [-3.571, 4.422, 19.34], [1.046, 5.315, 19.337], [-3.006, 1.743, 20.626], [1.615, 2.623, 20.617], [-1.452, 6.183, 20.62], [-3.756, 5.898, 21.245], [0.868, 6.779, 21.276], [-0.674, 2.353, 21.227], [-4.626, 3.359, 21.252], [0.0, 4.285, 21.257], [4.602, 5.152, 21.233], [-2.29, 4.007, 21.941], [2.314, 4.874, 21.936], [-6.925, 3.077, 21.947]]}, "structure_relaxed_in_r2scan": {"lattice_angstrom": [[6.153, 5.329, 0.0], [-7.692, 2.664, 0.0], [3.89, -0.921, 37.771]], "species": ["W", "W", "W", "W", "W", "W", "W", "W", "W", "B", "B", "B", "B", "B", "B", "B", "W", "W", "Si", "Si", "Si", "Si", "Si", "Si", "Si", "C", "C", "C", "C", "C", "C", "C", "Si", "Si", "Si", "Si", "Si", "Si", "Si", "C", "C", "C", "C", "C", "C", "C", "Si", "Si", "Si", "Si", "Si", "Si", "Si", "C", "C", "C", "C", "C", "C", "C", "Si", "Si", "Si", "Si", "Si", "Si", "Si", "C", "C", "C", "C", "C", "C", "C", "Si", "Si", "Si", "Si", "Si", "Si", "Si", "C", "C", "C", "C", "C", "C", "C", "Si", "Si", "Si", "Si", "Si", "Si", "Si", "C", "C", "C", "C", "C", "C", "C", "Si", "Si", "Si", "Si", "Si", "Si", "Si", "C", "C", "C", "C", "C", "C", "C", "Si", "Si", "Si", "Si", "Si", "Si", "Si", "C", "C", "C", "C", "C", "C", "C", "Si", "Si", "Si", "Si", "Si", "Si", "Si", "W", "W", "W", "W", "W", "W", "W", "W", "W", "B", "B", "B", "B", "B", "B", "W", "W", "W", "W", "W", "W", "W", "W", "W", "W", "W", "W", "B", "B", "B", "B", "B", "B", "W", "W", "W", "W", "W", "W", "W", "W", "W", "W", "W", "W", "B", "B", "B", "B", "B", "B", "W", "W", "W"], "cartesian_positions_angstrom": [[-5.64, 2.238, -14.727], [-1.018, 3.048, -14.71], [1.013, 4.875, -14.573], [-3.596, 3.943, -14.593], [3.683, 3.962, -14.644], [-0.542, 0.466, -14.508], [1.731, 2.428, -13.245], [-1.406, 5.738, -13.267], [2.981, 6.404, -13.192], [-0.166, 3.786, -12.795], [-4.696, 2.847, -12.744], [-3.655, 5.484, -12.721], [0.766, 6.492, -12.727], [4.646, 4.582, -12.574], [-0.579, 2.088, -12.544], [1.249, 4.784, -12.352], [-6.89, 2.866, -12.212], [-2.508, 3.471, -12.218], [-4.642, 4.499, -10.607], [4.637, 4.502, -10.48], [1.538, 4.458, -10.406], [-0.147, 1.828, -10.405], [-3.07, 1.69, -10.411], [-1.474, 4.496, -10.271], [0.011, 7.028, -10.243], [-6.185, 3.579, -9.872], [-3.107, 3.552, -9.864], [3.091, 3.569, -9.828], [0.027, 3.561, -9.71], [1.549, 6.203, -9.697], [-1.569, 6.231, -9.685], [-1.568, 0.882, -9.68], [3.074, 3.549, -7.914], [-6.176, 3.555, -7.916], [-3.087, 3.554, -7.922], [0.004, 3.548, -7.844], [-1.555, 0.882, -7.837], [1.542, 6.21, -7.834], [-1.559, 6.218, -7.819], [-4.625, 2.676, -7.278], [1.542, 2.654, -7.261], [-3.098, 5.317, -7.256], [-1.556, 2.671, -7.251], [-0.003, 0.006, -7.233], [-0.007, 5.328, -7.226], [3.07, 5.311, -7.226], [-4.619, 2.672, -5.363], [-3.089, 5.323, -5.355], [-1.55, 2.668, -5.354], [-0.003, 5.327, -5.34], [0.001, 0.005, -5.344], [1.54, 2.658, -5.358], [3.073, 5.319, -5.342], [-6.153, 3.552, -4.719], [3.072, 3.547, -4.717], [-3.083, 3.552, -4.721], [-1.546, 6.216, -4.722], [-1.542, 0.89, -4.72], [-0.002, 3.548, -4.723], [1.536, 6.222, -4.723], [-6.153, 3.553, -2.831], [3.077, 3.553, -2.831], [-3.077, 3.553, -2.831], [-1.538, 6.217, -2.831], [-1.538, 0.888, -2.831], [0.0, 3.553, -2.831], [1.538, 6.217, -2.831], [0.0, 1.776, -2.204], [1.538, 4.441, -2.204], [-4.615, 4.441, -2.204], [4.615, 4.441, -2.204], [-3.077, 1.776, -2.204], [-1.538, 4.441, -2.204], [0.0, 7.105, -2.204], [0.0, 1.776, -0.317], [1.538, 4.441, -0.317], [-4.615, 4.441, -0.317], [4.615, 4.441, -0.317], [-3.077, 1.776, -0.317], [-1.538, 4.441, -0.317], [0.0, 7.105, -0.317], [-4.615, 2.664, 0.307], [-3.077, 5.329, 0.307], [-1.538, 2.664, 0.307], [0.0, 5.329, 0.307], [0.0, 0.0, 0.307], [1.538, 2.664, 0.307], [3.077, 5.329, 0.307], [-4.615, 2.664, 2.2], [-3.077, 5.329, 2.2], [-1.538, 2.664, 2.2], [0.0, 5.329, 2.2], [0.0, 0.0, 2.2], [1.538, 2.664, 2.2], [3.077, 5.329, 2.2], [0.0, 1.776, 2.831], [1.538, 4.441, 2.831], [-4.615, 4.441, 2.831], [4.615, 4.441, 2.831], [-3.077, 1.776, 2.831], [-1.538, 4.441, 2.831], [0.0, 7.105, 2.831], [0.007, 1.784, 4.733], [1.537, 4.436, 4.732], [-4.623, 4.448, 4.732], [4.601, 4.437, 4.716], [-3.077, 1.779, 4.702], [-1.527, 4.436, 4.715], [0.001, 7.126, 4.716], [-6.156, 3.572, 5.403], [3.065, 3.547, 5.398], [-3.075, 3.556, 5.316], [-1.538, 6.221, 5.292], [-1.538, 0.889, 5.319], [0.01, 3.553, 5.397], [1.535, 6.224, 5.316], [-1.537, 6.225, 7.14], [-3.074, 3.555, 7.185], [1.535, 6.231, 7.184], [-1.541, 0.89, 7.188], [0.006, 3.567, 7.329], [-6.164, 3.572, 7.344], [3.073, 3.547, 7.334], [-1.559, 2.659, 7.823], [-4.596, 2.664, 7.826], [6.118, 5.308, 7.83], [-3.033, 5.314, 7.819], [3.072, 5.357, 7.812], [-0.005, 5.385, 7.827], [1.53, 2.684, 8.094], [-1.884, 2.471, 9.668], [-4.281, 2.466, 9.672], [3.082, 5.713, 9.653], [-2.658, 5.406, 9.665], [-1.671, 7.597, 9.681], [-0.257, 5.658, 9.686], [1.415, 2.827, 10.137], [3.783, 4.227, 11.408], [-0.87, 3.778, 11.417], [-0.639, 1.025, 11.548], [-5.87, 2.589, 11.474], [-3.64, 4.221, 11.54], [1.291, 5.35, 11.524], [-3.008, 1.777, 12.752], [-1.457, 6.163, 12.757], [1.663, 2.6, 12.754], [4.582, 5.116, 13.397], [-0.639, 2.45, 13.381], [-3.74, 5.844, 13.41], [0.862, 6.776, 13.398], [-4.701, 3.319, 13.415], [0.033, 4.259, 13.42], [-2.325, 3.98, 14.044], [2.307, 4.845, 14.03], [-6.997, 3.12, 14.041], [-1.743, 1.298, 15.242], [-4.829, 4.834, 15.277], [-0.211, 5.743, 15.261], [0.258, 3.099, 15.423], [-2.813, 6.616, 15.415], [-4.347, 2.192, 15.408], [-2.216, 3.929, 16.707], [2.412, 4.817, 16.695], [-6.818, 3.049, 16.702], [4.711, 5.468, 17.286], [-4.521, 3.684, 17.304], [0.094, 4.581, 17.295], [-3.877, 5.555, 17.308], [0.739, 6.454, 17.301], [-0.806, 2.007, 17.304], [-1.572, 6.201, 17.917], [-3.113, 1.755, 17.925], [1.502, 2.645, 17.914], [3.649, 4.396, 19.19], [-5.579, 2.616, 19.197], [-0.961, 3.504, 19.196], [-0.488, 0.844, 19.323], [-3.564, 4.406, 19.324], [1.045, 5.291, 19.321], [-2.99, 1.714, 20.583], [1.647, 2.61, 20.578], [-1.449, 6.166, 20.599], [-3.752, 5.873, 21.201], [0.891, 6.774, 21.224], [-0.65, 2.325, 21.18], [-4.618, 3.338, 21.209], [0.008, 4.25, 21.214], [4.59, 5.137, 21.203], [-2.271, 3.956, 21.88], [2.306, 4.838, 21.87], [-6.91, 3.065, 21.882]]}}, {"contact_face": "(110)", "contact_strains_percent": [1.7, -3.1], "area_angstrom2": 73.8, "formula": "C72B33Si81W60", "electron_barrier_eV": 1.34, "hole_barrier_eV": 1.56, "interface_energy_J_per_m2": 2.82, "rough_electron_barrier_at_the_opposite_face_eV": 1.26, "k_mesh": [4, 4, 1], "largest_force_eV_per_angstrom": 0.086, "relaxation_settled": true, "thickest_mixed_layer_angstrom": 0.0, "contact_atoms": 93, "contact_atoms_over_3.6_angstrom_from_the_semiconductors": 66, "structure_from_the_learned_potential": {"lattice_angstrom": [[9.23, 0.0, 0.0], [4.615, 7.993, 0.0], [-3.427, 2.143, 37.744]], "species": ["W", "W", "W", "W", "W", "W", "W", "W", "W", "W", "W", "W", "B", "B", "B", "B", "B", "B", "B", "B", "Si", "B", "Si", "Si", "Si", "Si", "Si", "Si", "Si", "Si", "Si", "C", "C", "C", "C", "C", "C", "C", "C", "C", "Si", "Si", "Si", "Si", "Si", "Si", "Si", "Si", "Si", "C", "C", "C", "C", "C", "C", "C", "C", "C", "Si", "Si", "Si", "Si", "Si", "Si", "Si", "Si", "Si", "C", "C", "C", "C", "C", "C", "C", "C", "C", "Si", "Si", "Si", "Si", "Si", "Si", "Si", "Si", "Si", "C", "C", "C", "C", "C", "C", "C", "C", "C", "Si", "Si", "Si", "Si", "Si", "Si", "Si", "Si", "Si", "C", "C", "C", "C", "C", "C", "C", "C", "C", "Si", "Si", "Si", "Si", "Si", "Si", "Si", "Si", "Si", "C", "C", "C", "C", "C", "C", "C", "C", "C", "Si", "Si", "Si", "Si", "Si", "Si", "Si", "Si", "Si", "C", "C", "C", "C", "C", "C", "C", "C", "C", "Si", "Si", "Si", "Si", "Si", "Si", "Si", "Si", "Si", "C", "C", "C", "C", "C", "C", "C", "C", "C", "Si", "Si", "Si", "Si", "Si", "Si", "Si", "Si", "W", "W", "W", "W", "W", "W", "W", "W", "W", "W", "W", "W", "B", "B", "B", "B", "B", "B", "B", "B", "W", "W", "W", "W", "W", "W", "W", "W", "W", "W", "W", "W", "W", "W", "W", "W", "B", "B", "B", "B", "B", "B", "B", "B", "W", "W", "W", "W", "W", "W", "W", "W", "W", "W", "W", "W", "W", "W", "W", "W", "B", "B", "B", "B", "B", "B", "B", "B", "W", "W", "W", "W"], "cartesian_positions_angstrom": [[8.524, 5.778, -14.604], [6.234, 1.689, -14.571], [3.923, 5.77, -14.508], [6.194, 7.105, -14.442], [1.623, 1.775, -14.486], [3.943, 3.048, -14.316], [10.82, 7.058, -14.344], [8.531, 3.095, -14.199], [6.328, 4.349, -13.067], [3.9, 0.489, -13.06], [8.645, 0.444, -12.999], [10.69, 4.454, -12.98], [7.495, 6.381, -12.756], [5.451, 2.136, -12.57], [7.11, 2.19, -12.65], [12.115, 6.471, -12.552], [2.526, 2.328, -12.487], [9.971, 2.288, -12.504], [9.354, 6.427, -12.488], [8.454, 4.866, -12.467], [3.855, 4.579, -12.336], [6.08, 7.173, -12.306], [6.134, 1.826, -10.52], [9.272, 1.766, -10.488], [12.314, 7.069, -10.462], [3.04, 1.784, -10.445], [9.242, 7.087, -10.42], [7.726, 4.471, -10.422], [10.771, 4.434, -10.403], [6.137, 7.126, -10.336], [4.617, 4.457, -10.199], [4.614, 0.898, -9.831], [7.678, 0.887, -9.873], [6.179, 3.561, -9.769], [10.777, 6.221, -9.757], [9.224, 3.533, -9.778], [7.695, 6.23, -9.753], [1.538, 0.901, -9.74], [4.607, 6.244, -9.702], [3.066, 3.534, -9.692], [7.687, 0.89, -7.931], [4.617, 0.892, -7.911], [10.772, 6.219, -7.875], [9.229, 3.544, -7.885], [6.168, 3.55, -7.864], [7.699, 6.22, -7.867], [1.537, 0.9, -7.865], [4.607, 6.231, -7.83], [3.069, 3.544, -7.829], [6.155, 0.008, -7.276], [7.695, 2.655, -7.262], [4.623, 2.66, -7.251], [3.082, 0.008, -7.254], [9.234, 5.323, -7.252], [9.221, 0.017, -7.249], [6.157, 5.331, -7.241], [12.302, 5.33, -7.228], [10.759, 2.665, -7.227], [-0.004, 0.008, -5.353], [1.535, 2.665, -5.343], [3.076, 5.33, -5.341], [3.081, 0.003, -5.356], [4.62, 2.662, -5.353], [6.156, 5.33, -5.348], [6.155, 0.005, -5.367], [7.694, 2.66, -5.36], [9.232, 5.328, -5.355], [7.689, 0.889, -4.719], [9.227, 3.553, -4.717], [10.768, 6.221, -4.72], [1.539, 0.888, -4.718], [3.079, 3.55, -4.717], [4.616, 6.221, -4.719], [4.618, 0.889, -4.721], [6.157, 3.551, -4.72], [7.694, 6.218, -4.72], [7.692, 0.888, -2.831], [9.23, 3.553, -2.831], [10.768, 6.217, -2.831], [1.538, 0.888, -2.831], [3.077, 3.553, -2.831], [4.615, 6.217, -2.831], [4.615, 0.888, -2.831], [6.153, 3.553, -2.831], [7.692, 6.217, -2.831], [6.153, 1.776, -2.204], [7.692, 4.441, -2.204], [9.23, 7.105, -2.204], [9.23, 1.776, -2.204], [10.768, 4.441, -2.204], [12.307, 7.105, -2.204], [3.077, 1.776, -2.204], [4.615, 4.441, -2.204], [6.153, 7.105, -2.204], [6.153, 1.776, -0.317], [7.692, 4.441, -0.317], [9.23, 7.105, -0.317], [9.23, 1.776, -0.317], [10.768, 4.441, -0.317], [12.307, 7.105, -0.317], [3.077, 1.776, -0.317], [4.615, 4.441, -0.317], [6.153, 7.105, -0.317], [0.0, 0.0, 0.307], [1.538, 2.664, 0.307], [3.077, 5.329, 0.307], [3.077, 0.0, 0.307], [4.615, 2.664, 0.307], [6.153, 5.329, 0.307], [6.153, 0.0, 0.307], [7.692, 2.664, 0.307], [9.23, 5.329, 0.307], [0.0, 0.0, 2.2], [1.538, 2.664, 2.2], [3.077, 5.329, 2.2], [3.077, 0.0, 2.2], [4.615, 2.664, 2.2], [6.153, 5.329, 2.2], [6.153, 0.0, 2.2], [7.692, 2.664, 2.2], [9.23, 5.329, 2.2], [6.153, 1.776, 2.831], [7.692, 4.441, 2.831], [9.23, 7.105, 2.831], [9.23, 1.776, 2.831], [10.768, 4.441, 2.831], [12.307, 7.105, 2.831], [3.077, 1.776, 2.831], [4.615, 4.441, 2.831], [6.153, 7.105, 2.831], [6.147, 1.771, 4.728], [7.688, 4.434, 4.74], [9.233, 7.102, 4.71], [9.223, 1.773, 4.736], [10.752, 4.43, 4.728], [12.301, 7.11, 4.71], [3.077, 1.782, 4.709], [4.624, 4.427, 4.714], [6.171, 7.115, 4.699], [7.678, 0.892, 5.38], [9.209, 3.537, 5.41], [10.772, 6.207, 5.342], [1.552, 0.895, 5.335], [3.073, 3.561, 5.345], [4.626, 6.219, 5.27], [4.6, 0.88, 5.335], [6.16, 3.532, 5.397], [7.702, 6.225, 5.338], [4.654, 6.234, 7.105], [4.562, 0.863, 7.217], [10.778, 6.2, 7.224], [1.575, 0.899, 7.221], [7.713, 6.244, 7.225], [3.073, 3.577, 7.228], [7.665, 0.877, 7.29], [6.151, 3.519, 7.325], [9.201, 3.531, 7.341], [0.022, 0.013, 7.741], [6.178, 5.331, 7.758], [10.715, 7.973, 7.817], [4.577, 2.637, 7.833], [3.147, 5.376, 7.829], [9.231, 5.32, 7.861], [10.769, 2.676, 7.864], [7.671, 7.986, 7.947], [7.667, 2.613, 8.092], [4.885, 7.786, 9.56], [6.078, 5.682, 9.576], [3.67, 5.72, 9.623], [10.3, 7.75, 9.635], [4.167, 2.447, 9.657], [9.249, 5.633, 9.742], [1.796, 2.585, 9.753], [7.754, 2.365, 10.099], [7.578, 7.961, 10.243], [12.142, 7.856, 11.338], [5.118, 4.047, 11.38], [9.616, 3.845, 11.491], [9.846, 1.172, 11.57], [5.144, 1.233, 11.58], [7.448, 5.367, 11.59], [11.892, 5.104, 11.651], [2.829, 2.467, 12.614], [9.669, 6.66, 12.667], [7.405, 2.635, 12.703], [5.169, 6.646, 12.698], [1.877, 0.51, 13.369], [3.783, 0.525, 13.375], [6.482, 0.556, 13.388], [8.403, 0.574, 13.401], [4.145, 4.577, 13.4], [6.126, 4.57, 13.422], [8.697, 4.57, 13.467], [10.599, 4.556, 13.464], [12.03, 6.498, 14.006], [5.101, 2.534, 14.044], [9.737, 2.486, 14.075], [7.42, 6.53, 14.086], [7.416, 1.222, 15.408], [9.717, 5.224, 15.442], [2.806, 1.218, 15.393], [5.104, 5.219, 15.417], [5.108, 7.904, 15.348], [2.797, 3.897, 15.318], [9.736, 7.91, 15.34], [7.414, 3.903, 15.354], [12.032, 6.589, 16.704], [9.724, 2.598, 16.729], [7.416, 6.593, 16.746], [5.108, 2.6, 16.72], [4.069, 0.567, 17.361], [6.364, 4.564, 17.376], [8.675, 0.567, 17.363], [11.002, 4.56, 17.364], [1.543, 0.567, 17.365], [3.838, 4.56, 17.361], [6.153, 0.568, 17.365], [8.453, 4.561, 17.381], [2.804, 2.536, 18.001], [5.101, 6.537, 18.015], [7.411, 2.536, 18.011], [9.729, 6.537, 18.02], [9.723, 1.22, 19.378], [12.032, 5.212, 19.385], [5.103, 1.223, 19.388], [7.413, 5.215, 19.401], [7.422, 7.906, 19.318], [5.109, 3.916, 19.342], [12.029, 7.902, 19.302], [9.723, 3.91, 19.325], [5.118, 6.61, 20.69], [2.804, 2.612, 20.662], [9.719, 6.607, 20.698], [7.402, 2.625, 20.671], [6.393, 0.564, 21.303], [8.736, 4.574, 21.349], [1.838, 0.581, 21.324], [4.142, 4.595, 21.364], [3.802, 0.582, 21.356], [6.09, 4.586, 21.381], [8.398, 0.571, 21.288], [10.704, 4.574, 21.341], [5.099, 2.553, 22.065], [7.427, 6.517, 22.02], [9.707, 2.526, 22.029], [12.036, 6.517, 22.048]]}, "structure_relaxed_in_r2scan": {"lattice_angstrom": [[9.23, 0.0, 0.0], [4.615, 7.993, 0.0], [-3.441, 2.126, 37.714]], "species": ["W", "W", "W", "W", "W", "W", "W", "W", "W", "W", "W", "W", "B", "B", "B", "B", "B", "B", "B", "B", "Si", "B", "Si", "Si", "Si", "Si", "Si", "Si", "Si", "Si", "Si", "C", "C", "C", "C", "C", "C", "C", "C", "C", "Si", "Si", "Si", "Si", "Si", "Si", "Si", "Si", "Si", "C", "C", "C", "C", "C", "C", "C", "C", "C", "Si", "Si", "Si", "Si", "Si", "Si", "Si", "Si", "Si", "C", "C", "C", "C", "C", "C", "C", "C", "C", "Si", "Si", "Si", "Si", "Si", "Si", "Si", "Si", "Si", "C", "C", "C", "C", "C", "C", "C", "C", "C", "Si", "Si", "Si", "Si", "Si", "Si", "Si", "Si", "Si", "C", "C", "C", "C", "C", "C", "C", "C", "C", "Si", "Si", "Si", "Si", "Si", "Si", "Si", "Si", "Si", "C", "C", "C", "C", "C", "C", "C", "C", "C", "Si", "Si", "Si", "Si", "Si", "Si", "Si", "Si", "Si", "C", "C", "C", "C", "C", "C", "C", "C", "C", "Si", "Si", "Si", "Si", "Si", "Si", "Si", "Si", "Si", "C", "C", "C", "C", "C", "C", "C", "C", "C", "Si", "Si", "Si", "Si", "Si", "Si", "Si", "Si", "W", "W", "W", "W", "W", "W", "W", "W", "W", "W", "W", "W", "B", "B", "B", "B", "B", "B", "B", "B", "W", "W", "W", "W", "W", "W", "W", "W", "W", "W", "W", "W", "W", "W", "W", "W", "B", "B", "B", "B", "B", "B", "B", "B", "W", "W", "W", "W", "W", "W", "W", "W", "W", "W", "W", "W", "W", "W", "W", "W", "B", "B", "B", "B", "B", "B", "B", "B", "W", "W", "W", "W"], "cartesian_positions_angstrom": [[8.538, 5.794, -14.59], [6.255, 1.727, -14.551], [3.934, 5.797, -14.512], [6.208, 7.116, -14.451], [1.652, 1.81, -14.492], [3.984, 3.048, -14.314], [10.841, 7.072, -14.32], [8.561, 3.116, -14.228], [6.33, 4.373, -13.046], [3.928, 0.523, -13.044], [8.655, 0.482, -12.996], [10.694, 4.494, -12.963], [7.489, 6.414, -12.738], [5.505, 2.103, -12.511], [7.181, 2.214, -12.643], [12.141, 6.471, -12.545], [2.527, 2.329, -12.5], [9.995, 2.314, -12.514], [9.34, 6.437, -12.484], [8.458, 4.9, -12.466], [3.875, 4.628, -12.349], [6.045, 7.192, -12.317], [6.108, 1.792, -10.486], [9.256, 1.759, -10.493], [12.313, 7.072, -10.475], [3.035, 1.775, -10.444], [9.234, 7.084, -10.416], [7.718, 4.458, -10.415], [10.771, 4.433, -10.42], [6.138, 7.119, -10.336], [4.636, 4.457, -10.209], [4.596, 0.884, -9.798], [7.668, 0.885, -9.856], [6.182, 3.542, -9.758], [10.774, 6.217, -9.769], [9.226, 3.528, -9.788], [7.692, 6.22, -9.746], [1.53, 0.897, -9.739], [4.605, 6.24, -9.698], [3.072, 3.534, -9.715], [7.682, 0.883, -7.915], [4.604, 0.882, -7.888], [10.769, 6.216, -7.882], [9.225, 3.539, -7.888], [6.166, 3.543, -7.857], [7.694, 6.214, -7.866], [1.534, 0.893, -7.865], [4.605, 6.229, -7.832], [3.069, 3.54, -7.84], [6.148, -0.0, -7.264], [7.694, 2.65, -7.253], [4.618, 2.656, -7.245], [3.071, -0.002, -7.243], [9.231, 5.319, -7.256], [9.218, 0.012, -7.244], [6.151, 5.325, -7.24], [12.299, 5.325, -7.235], [10.758, 2.662, -7.235], [-0.007, 0.006, -5.35], [1.533, 2.663, -5.346], [3.071, 5.328, -5.345], [3.075, -0.001, -5.351], [4.616, 2.659, -5.349], [6.154, 5.326, -5.348], [6.151, 0.001, -5.36], [7.692, 2.658, -5.354], [9.23, 5.324, -5.357], [7.687, 0.887, -4.718], [9.226, 3.551, -4.719], [10.765, 6.218, -4.721], [1.536, 0.887, -4.718], [3.076, 3.55, -4.719], [4.613, 6.218, -4.721], [4.614, 0.885, -4.72], [6.154, 3.55, -4.72], [7.692, 6.215, -4.721], [7.692, 0.888, -2.831], [9.23, 3.553, -2.831], [10.768, 6.217, -2.831], [1.538, 0.888, -2.831], [3.077, 3.553, -2.831], [4.615, 6.217, -2.831], [4.615, 0.888, -2.831], [6.153, 3.553, -2.831], [7.692, 6.217, -2.831], [6.153, 1.776, -2.204], [7.692, 4.441, -2.204], [9.23, 7.105, -2.204], [9.23, 1.776, -2.204], [10.768, 4.441, -2.204], [12.307, 7.105, -2.204], [3.077, 1.776, -2.204], [4.615, 4.441, -2.204], [6.153, 7.105, -2.204], [6.153, 1.776, -0.317], [7.692, 4.441, -0.317], [9.23, 7.105, -0.317], [9.23, 1.776, -0.317], [10.768, 4.441, -0.317], [12.307, 7.105, -0.317], [3.077, 1.776, -0.317], [4.615, 4.441, -0.317], [6.153, 7.105, -0.317], [0.0, 0.0, 0.307], [1.538, 2.664, 0.307], [3.077, 5.329, 0.307], [3.077, 0.0, 0.307], [4.615, 2.664, 0.307], [6.153, 5.329, 0.307], [6.153, 0.0, 0.307], [7.692, 2.664, 0.307], [9.23, 5.329, 0.307], [0.0, 0.0, 2.2], [1.538, 2.664, 2.2], [3.077, 5.329, 2.2], [3.077, 0.0, 2.2], [4.615, 2.664, 2.2], [6.153, 5.329, 2.2], [6.153, 0.0, 2.2], [7.692, 2.664, 2.2], [9.23, 5.329, 2.2], [6.153, 1.776, 2.831], [7.692, 4.441, 2.831], [9.23, 7.105, 2.831], [9.23, 1.776, 2.831], [10.768, 4.441, 2.831], [12.307, 7.105, 2.831], [3.077, 1.776, 2.831], [4.615, 4.441, 2.831], [6.153, 7.105, 2.831], [6.146, 1.774, 4.73], [7.686, 4.434, 4.738], [9.23, 7.104, 4.71], [9.22, 1.777, 4.737], [10.754, 4.435, 4.729], [12.301, 7.115, 4.713], [3.074, 1.782, 4.71], [4.621, 4.431, 4.717], [6.17, 7.117, 4.7], [7.676, 0.896, 5.38], [9.209, 3.542, 5.397], [10.771, 6.213, 5.34], [1.548, 0.896, 5.335], [3.071, 3.563, 5.343], [4.624, 6.223, 5.274], [4.597, 0.882, 5.332], [6.156, 3.536, 5.391], [7.699, 6.224, 5.334], [4.648, 6.24, 7.109], [4.56, 0.866, 7.216], [10.767, 6.216, 7.222], [1.561, 0.897, 7.224], [7.706, 6.238, 7.222], [3.071, 3.568, 7.227], [7.659, 0.888, 7.296], [6.143, 3.524, 7.318], [9.202, 3.54, 7.328], [0.01, 0.015, 7.758], [6.168, 5.335, 7.762], [10.71, 7.988, 7.828], [4.575, 2.632, 7.836], [3.133, 5.377, 7.83], [9.226, 5.327, 7.856], [10.762, 2.673, 7.859], [7.663, 7.979, 7.952], [7.668, 2.634, 8.075], [4.853, 7.774, 9.582], [6.049, 5.659, 9.58], [3.643, 5.695, 9.616], [10.3, 7.746, 9.645], [4.147, 2.443, 9.655], [9.261, 5.656, 9.725], [1.814, 2.561, 9.731], [7.766, 2.509, 10.077], [7.578, 7.931, 10.26], [12.127, 7.84, 11.361], [5.113, 4.028, 11.363], [9.669, 3.865, 11.488], [9.85, 1.167, 11.59], [5.097, 1.205, 11.629], [7.457, 5.366, 11.587], [11.929, 5.132, 11.688], [2.823, 2.456, 12.668], [9.689, 6.646, 12.683], [7.416, 2.619, 12.71], [5.177, 6.638, 12.702], [1.864, 0.501, 13.387], [3.783, 0.512, 13.384], [6.48, 0.569, 13.38], [8.417, 0.58, 13.391], [4.154, 4.542, 13.393], [6.124, 4.559, 13.396], [8.716, 4.572, 13.463], [10.626, 4.542, 13.474], [12.041, 6.492, 14.022], [5.134, 2.521, 14.066], [9.727, 2.482, 14.068], [7.424, 6.518, 14.089], [7.427, 1.205, 15.413], [9.728, 5.221, 15.437], [2.818, 1.215, 15.417], [5.106, 5.216, 15.404], [5.115, 7.913, 15.336], [2.808, 3.899, 15.321], [9.746, 7.913, 15.33], [7.417, 3.906, 15.338], [12.047, 6.602, 16.729], [9.73, 2.631, 16.734], [7.426, 6.605, 16.747], [5.121, 2.608, 16.74], [4.078, 0.561, 17.359], [6.398, 4.564, 17.364], [8.71, 0.564, 17.357], [11.028, 4.564, 17.359], [1.537, 0.57, 17.355], [3.828, 4.557, 17.354], [6.148, 0.566, 17.36], [8.431, 4.569, 17.366], [2.812, 2.511, 17.986], [5.116, 6.512, 18.003], [7.425, 2.506, 17.99], [9.731, 6.518, 18.006], [9.73, 1.22, 19.376], [12.042, 5.204, 19.396], [5.113, 1.214, 19.392], [7.421, 5.207, 19.418], [7.425, 7.917, 19.316], [5.121, 3.921, 19.301], [12.048, 7.905, 19.27], [9.729, 3.93, 19.287], [5.132, 6.627, 20.683], [2.817, 2.628, 20.654], [9.727, 6.601, 20.685], [7.418, 2.639, 20.668], [6.404, 0.56, 21.285], [8.746, 4.571, 21.336], [1.843, 0.593, 21.325], [4.146, 4.601, 21.354], [3.801, 0.596, 21.345], [6.094, 4.585, 21.372], [8.414, 0.582, 21.277], [10.728, 4.576, 21.328], [5.109, 2.54, 22.035], [7.442, 6.513, 21.998], [9.718, 2.531, 22.002], [12.045, 6.53, 22.019]]}}], "notes_on_the_results": {"notes": ["the search could add or remove atoms at the chemical potentials given, as if from a reservoir, and the interface energy includes what that gained; had the two crystals been their only source, with pure elements left over, the same cells would give 3.28 J/m², or less if those elements reacted in turn"]}, "run_times": ["structure search with the learned potential PET-MAD, 6 runs (127 to 246 atoms): 588 to 1,367 s each on 16 vCPUs (AMD EPYC, Intel Xeon).", "r²SCAN relaxation in our DFT code, 3 runs (191 to 246 atoms): 173 to 299 s each on 16 vCPUs (AMD EPYC, Intel Xeon).", "r²SCAN single point in our DFT code (236 atoms): 1,957 s on 16 vCPUs (Intel Xeon).", "r²SCAN single point in our DFT code, 2 runs (191 to 246 atoms): 151 to 270 s each on 16 vCPUs (AMD EPYC)."]}